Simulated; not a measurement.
{"formula": "Cs3MnF7", "space_group": "P4/mbm", "property": "lattice thermal conductivity", "of": {"temperature_K": 300}, "method": {"name": "the phonons' Boltzmann equation with three-phonon, four-phonon and isotope scattering but none by spins, and wave-like tunnelling between branches, on forces from r²SCAN+U", "program": "The DFT code, phono3py 4.13 and FourPhonon 1.3, with our own scripts for the force constants", "known_error": "In our tests near 300 K, some in PBEsol, crystals that were too anharmonic for this method or had imaginary modes came out at 0.3 to 4 times the measured value."}, "notes": ["The forces are those of the ferromagnetic state that was calculated, at 0 K. Heat that the spins carry is left out, and so is their scattering of phonons. That scattering would lower the lattice's part, above all where the spins are disordered. In our test at 300 K, MnF₂, MnO and MnTe, and NiO and Fe₂O₃ with a U, came out at 0.7 to 1.4 times their measured conductivities, but Cr₂O₃ at 3.4 times.", "An element's sites are numbered in the order in which the structure lists them.", "Wavevectors q are in the reciprocal axes of the conventional cell.", "The remaining notes are on the crystal's structure and ground state.", "In our tests on five chlorides and bromides, the gap in r²SCAN with a U was up to 1.5 eV too narrow. We have tested no fluoride, whose gap may be several eV too narrow.", "r²SCAN+U can choose the wrong magnetic order, or give one to a crystal that really has none."], "caution": "Some of these results are doubtful; see the notes after them.", "values": {"conductivity_W_per_m_K": null}, "structure": {"cell": {"a": 8.337, "c": 6.24}, "sites": [["Cs", "2a", 0, 0, 0], ["Cs", "4h", 0.1914, 0.6914, 0.5], ["Mn", "2d", 0, 0.5, 0], ["F", "2b", 0, 0, 0.5], ["F", "4g", 0.1537, 0.6537, 0], ["F", "8k", 0.3919, 0.8919, 0.2072]], "relaxed_in": "r²SCAN+U (U = 1.7 eV on Mn)", "starting_structure": "a measured one from the Crystallography Open Database"}, "ground_state": {"method": "r²SCAN+U", "program": "dft", "energy_above_hull_meV_per_atom": 0, "magnetic_order": "ferromagnetic", "kind_of_order_is_decided_in_this_method": false}, "notes_on_the_results": {"notes": ["The conductivity isn't settled, since at 300 K the calculated widths of its phonons are on average 18.5% of their frequencies, counting none as over 100%, and we trust this perturbation theory only up to 8%. Without four-phonon scattering, whose calculated rates are unsure once they are so high, the mean width would be 7.2%. The fitted force constants give no imaginary phonon.", "The solution itself came to 0.40 W/(m K), as a mean over directions. That and the figures below may be far off, and count as no values. In our tests, crystals that were too anharmonic mostly came out at 0.4 to 0.9 times their measured conductivities, but CuI at 4 times. The force constants were fitted to the forces in 62 randomly displaced supercells, with Born charges found by perturbation theory with PBEsol+U, on the crystal as relaxed in that, with a U of 3.9 eV on Mn.", "By direction, the solution came to 0.38 W/(m K) in the plane of a and b, and 0.43 along c.", "The heat capacity is 1.83 MJ/(m³ K). In displacements as large as classical thermal motion's, the cubic forces are 21% of the harmonic ones. The strongest bonds set that figure, which says little of a loosely held atom. Over all the modes, most of which carry little heat, the phonons' widths are on average 18.5% of their frequencies, and would be 7.2% without four-phonon scattering. Four-phonon collisions make 37% of the scattering of those that carry the heat.", "Half of the heat is carried by phonons below 29 cm⁻¹, and nine tenths below 164, in a spectrum that reaches 659 and whose widest gap runs from 341 to 500. Half is carried by free paths of over 3.5 nm, in modes that hold 0.66% of the heat capacity. Half is carried by phonons that are faster than 1.7 km/s, and half by those that live longer than 2.2 ps. These medians follow whichever modes still carry the heat, so more scattering can raise them.", "By frequency, in steps of 50 cm⁻¹ from zero, the shares of the heat are 72, 10, 6, 3, 0, 2 and 2%, with 4% above 350. By branch, counted from the lowest at each wavevector, the first 6 carry 14, 29, 20, 3, 1 and 1%, and the other 60 together 31%.", "These are the 8 modes with the largest shares of the heat on this mesh of 225 wavevectors, each with its number of equivalent wavevectors, its frequency, speed and lifetime, and their joint share: branch 2 at q = (1/5, 0, 0), ×4, 15 cm⁻¹, 1.8 km/s, 12 ps, 7.4%; branch 3 at q = (1/5, 0, 0), ×4, 20 cm⁻¹, 2.4 km/s, 5.3 ps, 5.5%; branch 1 at q = (1/5, 0, 0), ×4, 14 cm⁻¹, 1.7 km/s, 10.0 ps, 5.5%; branch 3 at q = (0, 0, 1/9), ×2, 20 cm⁻¹, 3.2 km/s, 7.4 ps, 4.5%; branch 2 at q = (1/5, 0, 1/9), ×8, 18 cm⁻¹, 1.7 km/s, 5.0 ps, 4.1%; branch 3 at q = (1/5, 0, 1/9), ×8, 30 cm⁻¹, 2.8 km/s, 1.8 ps, 4.0%; branch 2 at q = (1/5, 1/5, 0), ×4, 21 cm⁻¹, 1.7 km/s, 8.4 ps, 3.6%; branch 3 at q = (1/5, 1/5, 0), ×4, 33 cm⁻¹, 2.6 km/s, 2.3 ps, 2.3%. The modes nearest Γ also stand for the longer waves that the mesh misses, so their shares, and those of the lowest frequencies, depend on the mesh. The four-phonon rates are sampled at random, so the lifetime and share of a mode that is scattered mostly that way can be far off.", "It would be 57% higher without four-phonon scattering, the same with one isotope of each element, and 1% lower by relaxation times, which treat every collision as resisting the flow. Tunnelling between modes gives 52% of it, or 0.21 W/(m K), which is left out of the shares of the heat above. Our own correction for the longest sound waves, which phono3py's mesh samples poorly, gives 8% of the conductivity. In grains of 100 nm, whose walls scatter every phonon, it is 0.38 W/(m K), or 95% as much. That includes 0.21 W/(m K) of tunnelling, which was calculated again with the walls' scattering added to the modes' widths. Of the heat in those grains, tunnelling aside, half is carried below 30 cm⁻¹ and nine tenths below 227, and the lowest three branches carry 60%. With tunnelling, the conductivity within such a grain is 0.37 W/(m K) along a, 0.37 along b and 0.41 along c. Tunnelling isn't calculated again for the mean values without four-phonon scattering and with one isotope of each element, but is held at 0.21 W/(m K).", "By the fitted force constants, the lowest optical mode at Γ is 42 cm⁻¹, moving the atoms mostly perpendicular to c, with 82% of its kinetic energy on Cs (66% on Cs1 and 16% on Cs2) and 12% on F; and the lowest mode of the waves that double the cell, at M, is 4 cm⁻¹, moving the atoms mostly perpendicular to c, with 76% of its kinetic energy on Cs (59% on Cs1 and 17% on Cs2) and 24% on F (12% on F3 and 11% on F2). Under 40 cm⁻¹ the fit can be off by tens of cm⁻¹, and can hide a weak instability. A mode can be low because its atoms are heavy, so these shares needn't show which atom is held most loosely.", "At 300 K its phonons are strongly damped. Heat then also shifts their frequencies, which is left out, and can change the value by a third or more.", "In its harmonic spectrum, by frozen waves, a mode at Γ or on the zone's boundary is too soft, beside the calculation's noise, to be sure of its frequency or that it's real.", "The remaining notes are on the crystal's structure and ground state.", "The magnetic order is undecided, since the lowest states are too close to rank with confidence."]}, "run_times": {"this_property": ["Drawing of randomly displaced supercells: 3 s on 4 vCPUs (AMD EPYC).", "r²SCAN+U single point, 66 runs (spin-polarised): from 11 s (66 atoms, 2 k-points) to 76 s (110 atoms, 2×2×2 k-mesh) on 16 vCPUs (AMD EPYC), summing to 31 min.", "PBEsol+U single point, 2 runs (22 atoms, spin-polarised): 17 s (24 k-points) and 29 s (96 k-points) on 4 vCPUs (AMD EPYC).", "PBEsol+U relaxation (22 atoms, 24 k-points, spin-polarised, 5 steps): 13 s on 16 vCPUs (AMD EPYC).", "PBEsol+U single point with band energies, 2 runs (22 atoms, 96 k-points, spin-polarised): 17 s (bands at 59 k-points) and 17 s (bands at 28 k-points) on 16 vCPUs (AMD EPYC).", "PBEsol+U DFPT permittivity and Born charges with their ground state (22 atoms, 54 k-points, further k-points of its own for the field's response, spin-polarised): 42 s on 16 vCPUs (AMD EPYC).", "phono3py and FourPhonon, phonon Boltzmann transport with three-phonon scattering and randomly sampled four-phonon processes, after a fit of force constants to given forces (22 atoms, 225 three-phonon q-points): 2.7 min on 16 vCPUs (AMD EPYC).", "Together these used 9.4 vCPU-hours."]}}